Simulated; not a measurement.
{"formula": "Rb2GaB5O10·4H2O", "space_group": "C222_1", "property": "spin–orbit splittings at the band edges", "method": {"name": "r²SCAN with spin–orbit coupling", "program": "dft", "known_error": "In our tests on 11 semiconductors with no atom heavier than tellurium, r²SCAN's split-off energies were typically 5% under the measured ones (in Carrier and Wei, arXiv:cond-mat/0403409), while its gaps are usually too narrow, and its spin splittings have had only one test against measurement (Sakano et al., arXiv:1205.3005)."}, "notes": ["The bands, and so the gap, were made self-consistent with spin–orbit coupling, with no atom moved.", "The remaining notes are on the crystal's structure and ground state.", "The gap in r²SCAN is typically 20 to 30% too narrow, by our tests."], "structure": {"cell": {"a": 9.388, "b": 10.6, "c": 13.898}, "sites": [["Rb", "8c", 0.1487, 0.2364, 0.3444], ["Ga", "4a", 0.6292, 0, 0], ["H", "8c", 0.0653, 0.5009, 0.2162], ["H", "8c", 0.1185, 0.0177, 0.2062], ["H", "8c", 0.1607, 0.066, 0.1067], ["H", "8c", 0.1743, 0.4309, 0.4956], ["B", "4b", 0, 0.7973, 0.25], ["B", "8c", 0.0234, 0.2819, 0.5818], ["B", "8c", 0.1743, 0.1097, 0.6318], ["O", "4a", 0.2571, 0, 0], ["O", "4b", 0, 0.4458, 0.25], ["O", "8c", 0.0077, 0.3641, 0.9901], ["O", "8c", 0.0425, 0.2821, 0.8313], ["O", "8c", 0.1214, 0.121, 0.7232], ["O", "8c", 0.1149, 0.0934, 0.1658], ["O", "8c", 0.1302, 0.1942, 0.5611], ["O", "8c", 0.2311, 0.4827, 0.1112]], "relaxed_in": "r²SCAN", "starting_structure": "a calculated one from the Materials Project"}, "values": {"r²SCAN_gap_without_the_coupling_eV": 5.72, "r²SCAN_gap_with_the_coupling_eV": 5.72, "valence_top_at": "Γ", "conduction_bottom_at": "Γ", "valence_spin_splitting_meV": 0, "valence_spin_splitting_coefficient_α_eV_Å": "under 0.05", "conduction_spin_splitting_meV": 0, "conduction_spin_splitting_coefficient_α_eV_Å": "under 0.05"}, "ground_state": {"method": "r²SCAN", "program": "dft", "energy_above_hull_meV_per_atom": 13, "magnetic_order": "none"}, "notes_on_the_results": {"notes": ["Without the coupling, neither edge is a threefold level that lies clear of the other bands, so no split-off energy is given.", "Spins at the valence edge: the band's two branches lie within 1 meV of each other. Near Γ they have no splitting that is linear in k, or one with a coefficient under 0.05 eV Å.", "Spins at the conduction edge: the band's two branches lie within 1 meV of each other. Near Γ they have no splitting that is linear in k, or one with a coefficient under 0.05 eV Å."]}, "run_times": {"this_property": ["r²SCAN+SOC single point with band energies (60 atoms, 16 k-points, with a search for the band edges over many further k-points): 2.8 min on 16 vCPUs (AMD EPYC)."]}}